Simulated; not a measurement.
{"series": "Capture at the (+6/+5) level of Se on an anion's site, in several hosts", "what_changes": "the host", "about": "These values are gathered from the members' own records, and the series may have further members that aren't given here. A pair of members is compared in the methods that have both. The methods disagree on it if two put it in opposite orders, each by more than any stated margin, and it's otherwise too close to tell if one is within that margin. Signs are counted likewise. A percentage is null where the mean size is within the margin. Agreement between methods doesn't show that they're right.", "quantities": [{"quantity": "the level above the valence band, in eV", "methods_and_checks": ["DFT, in supercells of 120 to 224 sites, with the screened hybrid HSE06, r²SCAN with 1/ε∞ of exact exchange (DD-r²SCAN), the middle-range hybrid HISS and plain r²SCAN. Each has its own band edges and its own curves, along the line between the two charges' minima. A small v is a vacancy. HSE06's levels passed their lab check, missing 55 measured ones, mostly in Si, Ge and GaN, by 0.13 eV on average (10% of the gap), while HISS's and r²SCAN's failed it. HSE06's differences within a host missed by 0.14 eV, nearly their own mean size, its only three in oxides were about 0.4 eV too shallow, and no gate oxide or silicon nitride was checked."], "members": [{"member": "Se_O in bixbyite In₂O₃", "note": "+5 is never the stable charge. Its own record has further notes. In Se_O(+6), Se has left its site. In Se_O(+5), Se has left its site.", "HSE06": 1.05, "DD-r²SCAN": 1.42, "HISS": 1.61, "r²SCAN": 0.03}, {"member": "Se_O in β-Ga₂O₃", "note": "It lies on site 2 of O's 3 kinds (4 Ga at a mean 2.01 Å in the crystal). +5 is never the stable charge. Its own record has further notes. In Se_O(+6), Se has left its site. In Se_O(+5), Se has left its site.", "HSE06": 1.32, "DD-r²SCAN": 1.95, "HISS": 1.97, "r²SCAN": 0.31}, {"member": "Se_O in monoclinic ZrO₂", "note": "It lies on site 1 of O's 2 kinds (4 Zr at a mean 2.21 Å in the crystal). +5 is never the stable charge. Its own record has further notes. In Se_O(+6), Se has left its site. In Se_O(+5), Se has left its site.", "HSE06": 0.93, "DD-r²SCAN": 1.19, "HISS": 1.42, "r²SCAN": 0.02}, {"member": "Se_O in α-Al₂O₃", "note": "Its own record has further notes. In Se_O(+6), Se has left its site. In Se_O(+5), Se has left its site. It's outside the gap in r²SCAN.", "DD-r²SCAN": 1.0, "HISS": 0.64, "r²SCAN": -0.7}]}, {"quantity": "the mean of the two charges' relaxation energies, in eV", "methods_and_checks": ["DFT, in supercells of 120 to 224 sites, with the screened hybrid HSE06, r²SCAN with 1/ε∞ of exact exchange (DD-r²SCAN), the middle-range hybrid HISS and plain r²SCAN. Each has its own band edges and its own curves, along the line between the two charges' minima. A small v is a vacancy. These missed their lab check: 20 in HSE06, mostly in GaN, were too large by 0.17 eV on average (53% of their mean), as an offset and not a factor, though changes within a host were good to 28%."], "members": [{"member": "Se_O in bixbyite In₂O₃", "note": "+5 is never the stable charge. Its own record has further notes. In Se_O(+6), Se has left its site. In Se_O(+5), Se has left its site. HSE06's, DD-r²SCAN's, HISS's and r²SCAN's rest on an extended curve. In r²SCAN the relaxation energy of Se_O(+6) is from a calculated point that the curves leave out, where the carrier has partly spread.", "HSE06": 2.23}, {"member": "Se_O in β-Ga₂O₃", "note": "It lies on site 2 of O's 3 kinds (4 Ga at a mean 2.01 Å in the crystal). +5 is never the stable charge. Its own record has further notes. In Se_O(+6), Se has left its site. In Se_O(+5), Se has left its site. HSE06's, DD-r²SCAN's and r²SCAN's rest on an extended curve.", "HSE06": 2.13, "DD-r²SCAN": 2.32, "HISS": 2.39, "r²SCAN": 1.87}, {"member": "Se_O in monoclinic ZrO₂", "note": "It lies on site 1 of O's 2 kinds (4 Zr at a mean 2.21 Å in the crystal). +5 is never the stable charge. Its own record has further notes. In Se_O(+6), Se has left its site. In Se_O(+5), Se has left its site. r²SCAN's rests on an extended curve.", "HSE06": 2.5, "DD-r²SCAN": 2.58, "HISS": 2.85}, {"member": "Se_O in α-Al₂O₃", "note": "Its own record has further notes. In Se_O(+6), Se has left its site. In Se_O(+5), Se has left its site.", "HSE06": 1.88, "DD-r²SCAN": 2.3, "HISS": 2.32, "r²SCAN": 1.25}]}, {"quantity": "the classical barrier to capturing an electron, in eV, where the level is in the gap and the curves give one under 2.5", "methods_and_checks": ["DFT, in supercells of 120 to 224 sites, with the screened hybrid HSE06, r²SCAN with 1/ε∞ of exact exchange (DD-r²SCAN), the middle-range hybrid HISS and plain r²SCAN. Each has its own band edges and its own curves, along the line between the two charges' minima. A small v is a vacancy. These missed their lab check: half of 16 in HSE06 were 0.12 to 2.3 eV where the measured activation energy is under 0.09, so a high one doesn't show that the real capture is slow."], "members": [{"member": "Se_O in bixbyite In₂O₃", "note": "+5 is never the stable charge. Its own record has further notes. In Se_O(+6), Se has left its site. In Se_O(+5), Se has left its site. HSE06's, DD-r²SCAN's, HISS's and r²SCAN's rest on an extended curve.", "HSE06": 0.06, "DD-r²SCAN": 0.01, "HISS": 0.05, "r²SCAN": 0.01}, {"member": "Se_O in β-Ga₂O₃", "note": "It lies on site 2 of O's 3 kinds (4 Ga at a mean 2.01 Å in the crystal). +5 is never the stable charge. Its own record has further notes. In Se_O(+6), Se has left its site. In Se_O(+5), Se has left its site. HSE06's, DD-r²SCAN's and r²SCAN's rest on an extended curve."}, {"member": "Se_O in monoclinic ZrO₂", "note": "It lies on site 1 of O's 2 kinds (4 Zr at a mean 2.21 Å in the crystal). +5 is never the stable charge. Its own record has further notes. In Se_O(+6), Se has left its site. In Se_O(+5), Se has left its site. HSE06's is not found, as the level stops moving."}, {"member": "Se_O in α-Al₂O₃", "note": "Its own record has further notes. In Se_O(+6), Se has left its site. In Se_O(+5), Se has left its site. HSE06's is over 2.5."}]}, {"quantity": "the classical barrier to capturing a hole, in eV, where the level is in the gap and the curves give one under 2.5", "methods_and_checks": ["DFT, in supercells of 120 to 224 sites, with the screened hybrid HSE06, r²SCAN with 1/ε∞ of exact exchange (DD-r²SCAN), the middle-range hybrid HISS and plain r²SCAN. Each has its own band edges and its own curves, along the line between the two charges' minima. A small v is a vacancy. These missed their lab check: half of 16 in HSE06 were 0.12 to 2.3 eV where the measured activation energy is under 0.09, so a high one doesn't show that the real capture is slow."], "members": [{"member": "Se_O in bixbyite In₂O₃", "note": "+5 is never the stable charge. Its own record has further notes. In Se_O(+6), Se has left its site. In Se_O(+5), Se has left its site."}, {"member": "Se_O in β-Ga₂O₃", "note": "It lies on site 2 of O's 3 kinds (4 Ga at a mean 2.01 Å in the crystal). +5 is never the stable charge. Its own record has further notes. In Se_O(+6), Se has left its site. In Se_O(+5), Se has left its site.", "DD-r²SCAN": 0.03, "HISS": 0.04}, {"member": "Se_O in monoclinic ZrO₂", "note": "It lies on site 1 of O's 2 kinds (4 Zr at a mean 2.21 Å in the crystal). +5 is never the stable charge. Its own record has further notes. In Se_O(+6), Se has left its site. In Se_O(+5), Se has left its site."}, {"member": "Se_O in α-Al₂O₃", "note": "Its own record has further notes. In Se_O(+6), Se has left its site. In Se_O(+5), Se has left its site."}]}]}